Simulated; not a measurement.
{"formula": "ScFeIr", "space_group": "Imma", "property": "magnetic ground state among collinear orders", "method": {"name": "r²SCAN", "program": "dft", "known_error": "On metals of V to Ni other than oxides and halides in our tests, it told rightly whether a magnet has a net moment or is an antiferromagnet in 82 of 96, made strong magnets' net moments 14% too large on average, and gave moments to 13 of 22 that have no magnetic order. Its competing phases and elements may have used any of our builds. Put on one zero, their energies agreed within 0.13 meV per atom in nine of ten, but about one magnetic run in fifty ended in another state."}, "notes": ["The moments are spins alone, and a site's is that within a sphere whose radius is about 0.4 of its atom's shortest bond.", "The values with spin–orbit coupling rest on a further run, with no atom moved and the spins started along c. All the others leave it out.", "Moments that are too large can reverse the polarisation's sign, as they do in iron.", "r²SCAN puts the magnetic metals Cr, Fe and Co too low in energy beside many of their compounds, so one that has been made can seem unstable, most of all where that element is among its competing phases.", "In our tests r²SCAN made most magnetic metals' net moments too large, a few by over half. A weak moment can be several times too large, and even a large one may not be real."], "caution": "Some of these results are doubtful; see the notes after them.", "structure": {"cell": {"a": 4.904, "b": 5.428, "c": 7.056}, "sites": [["Sc", "4e", 0, 0.25, 0.6241], ["Fe", "4c", 0.25, 0.25, 0.25], ["Ir", "4a", 0, 0, 0]], "relaxed_in": "r²SCAN", "starting_structure": "a calculated one from the Alexandria database"}, "values": {"magnetic_order": "ferromagnetic", "kind_of_order_is_decided_in_this_method": true, "net_moment_μB_per_formula_unit": 2.55, "magnetisation_T": 0.63, "site_moments_μB": {"Sc": -0.29, "Fe": 2.8, "Ir": 0.34}, "spin_polarisation_at_fermi_level_percent": -10, "with_spin_orbit": {"sizes_of_spin_moments_μB": {"Sc": 0.28, "Fe": 2.8, "Ir": 0.33}, "net_spin_moment_μB_per_formula_unit": 2.57}, "without_it_on_the_same_k_points": {"sizes_of_spin_moments_μB": {"Sc": 0.29, "Fe": 2.81, "Ir": 0.34}, "net_spin_moment_μB_per_formula_unit": 2.58}, "list_of_orders": [{"order": "parallel spins", "energy_meV_per_magnetic_atom": 0}, {"order": "spins opposed in none of the Fe–Fe pairs at 2.45 Å, 1/4 at 4.45 Å and half at 5.43 Å", "energy_meV_per_magnetic_atom": 24}, {"order": "spins opposed in none of the Fe–Fe pairs at 2.45 Å, half at 4.45 Å and all at 5.43 Å", "energy_meV_per_magnetic_atom": 69}, {"order": "spins opposed in half of the Fe–Fe pairs at 2.45 Å, half at 4.45 Å and none at 5.43 Å", "energy_meV_per_magnetic_atom": 71}, {"order": "spins opposed in all of the Fe–Fe pairs at 2.45 Å, all at 4.45 Å and none at 5.43 Å", "energy_meV_per_magnetic_atom": 144}]}, "ground_state": {"method": "r²SCAN", "program": "dft", "energy_above_hull_meV_per_atom": 76}, "notes_on_the_results": {"notes": ["By their coarse meshes of k-points, the list's energies can be several meV off.", "The polarisation is averaged over about 0.1 eV, and is negative since it favours the minority spin.", "The opposed moments on Sc are too small to count in the order's name, and over 0.5 μB they would make it ferrimagnetic.", "This is the lowest state found from 12 collinear starts. The list's distances and energies, per Fe, are from rougher runs with fewer k-points, on the structure relaxed from parallel spins. With the two compared states relaxed and with the full k-points, the best other state lies 23 meV per Fe higher. The best other state turns over less often than the simplest orders do, as with two layers up and two down, or unevenly, as with one spin in four. Against parallel spins, the lowest of the simplest lies at +69 meV per Fe with the full k-points. The list leaves out further states, from +109 up."]}}